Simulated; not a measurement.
{"formula": "Mg3AgIn2", "space_group": "P4/mmm", "property": "orbital make-up of the electronic states", "method": {"name": "r²SCAN, with Löwdin's projections of the states", "program": "our DFT code", "known_error": "In our tests on 61 crystals, our DFT code and VASP agreed within 0.05 eV on a centre and 1 point on a share nine times in ten, but another choice of orbitals often changes a share by 10 to 60% of itself, and typically moves a centre by 0.1 eV, or by 0.3 for an early metal's d and 0.7 for a metal's p."}, "notes": ["Our DFT code projects the states on free atoms' orbitals, made orthogonal by Löwdin's method, and our own script averages over energy, so counts and shares are approximate.", "A shell's centre is the mean energy of the middle 80% of its filled states, over all its element's atoms, and its marks are the means around their 10% and 90% points. Its count includes its share of the bonds, so a formally empty shell has one too.", "Energies are from the Fermi level, and states are counted down to −12 eV, or −17 for In 5s and In 5p. A shell may have gaps between its marks, so its centre is a mean and needn't be a level. Weight in a distant band can pull a mark far out, and the centre too.", "Densities of states are of both spins, and are converged to about 5%, except beside narrow peaks and in dips. Those at the Fermi level are averaged over about 0.1 eV, so beside a steep edge they take in its tail.", "These states are calculated without spin–orbit coupling, which would split In 5p."], "caution": "Some of these results are doubtful; see the notes after them.", "values": {"filled_shells": {"Ag 4d": {"electrons_per_atom": 9.9, "centre_eV": -5.56, "lower_mark_eV": -6.1, "upper_mark_eV": -4.9}, "In 5s": {"electrons_per_atom": 1.5, "centre_eV": -5.43, "lower_mark_eV": -8.4, "upper_mark_eV": -1.4}, "In 5p": {"electrons_per_atom": 2.8, "centre_eV": -3.02, "lower_mark_eV": -6.7, "upper_mark_eV": -0.7}}, "states_at_the_fermi_level_per_eV_per_atom": 0.36, "mean_states_per_eV_per_atom_in_ranges_from_the_fermi_level": {"−1.5 to 0 eV": 0.32, "−0.3 to 0 eV": 0.35, "0 to 0.3 eV": 0.38, "0 to 1.5 eV": 0.36}, "shares_at_the_fermi_level_percent": {"In 5p": 40, "In 5s": 12, "Ag 4d": 1, "the rest": 46}, "states_at_the_fermi_level_per_eV_per_atom_of_its_element": {"Ag 4d": 0.031, "In 5s": 0.13, "In 5p": 0.44}}, "structure": {"cell": {"a": 3.32, "c": 11.517}, "sites": [["Mg", "1a", 0, 0, 0], ["Mg", "2g", 0, 0, 0.3583], ["Ag", "1d", 0.5, 0.5, 0.5], ["In", "2h", 0.5, 0.5, 0.1781]], "relaxed_in": "r²SCAN", "starting_structure": "a calculated one from the Alexandria database"}, "ground_state": {"method": "r²SCAN", "program": "our DFT code", "energy_above_hull_meV_per_atom": 18, "magnetic_order": "none"}, "notes_on_the_results": {"notes": ["Within 1.5 eV of the Fermi level the density of states, per eV and atom and averaged over about 0.1 eV, is highest (0.38) at +0.10 eV. Within 1.5 eV of the Fermi level it is lowest (0.28) at −0.50 eV.", "The rest of the states lies in shells that aren't named, such as most elements' outer s, or in no orbital, as between the atoms. At the Fermi level it is so large that the named shells are a poor description. Most metals' empty p shells aren't projected on, so their neighbours' counts and shares take in part of that weight.", "The remaining notes are on the crystal's structure and ground state.", "The crystal's relaxation moved far from the starting structure."]}, "run_times": {"this_property": ["Our DFT code, r²SCAN single point with density of states (6 atoms, 363 k-points, 2,400-point k-mesh for the density of states): 15 s on 4 vCPUs (AMD EPYC)."]}}